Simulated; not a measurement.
{"material": "amorphous SiO₂/largely crystalline HfO₂ with an oxide layer of 75% Eu and 25% Pr", "family": "dipole layers between amorphous silica and largely crystalline hafnia", "design": {"dopant": "Eu", "codopant": "Pr", "share": 25}, "added_cations_1e14_per_cm2": {"Eu": 5.44, "Pr": 1.81}, "method": "Learned potentials made this structure. NEP89 quenched the two films, and PET-MAD relaxed them, and then, with every mass set to 25 u, melted the middle of the stack at 5000 K, held it at 3200 K for 4.5 ps, cooled it to 1400 K in 9 ps and then to 100 K, and relaxed it. r²SCAN in VASP at 420 eV (PAW, Γ point, dipole correction) then relaxed it for up to 12 steps, towards 0.12 eV/Å. Atoms tagged 0 stayed where the potentials put them, and those tagged 2 moved as one body. A threshold shift is the vacuum step of a blank, which is the same stack with a layer of HfO₂, less this stack's. The learned potential is poor for open 4f shells, so it melted Y in place of Eu, and only the DFT relaxation tells the two apart. There Eu is trivalent, with its 4f electrons held in the core, so their levels are left out of the gap. The learned potential is poor for open 4f shells, so it melted La in place of Pr, and only the DFT relaxation tells the two apart. There Pr is trivalent, with its 4f electrons held in the core, so their levels are left out of the gap. Our DFT code has no PAW file of Eu, Gd or Yb with 4f in the core, so VASP calculated these cells. The undoped ones are our DFT code's.", "check_against_measurements": "This method missed its check: for six elements, differences between mean shifts were 0.32 V off, where 0.25 was allowed and predicting no change gives 0.44. That supports a large change's direction, and not its size. The other quantities are unchecked. No measured shift was compared for Eu. No measured shift was compared for Pr.", "limits": "There is no silicon channel, gate metal or fixed charge, and the layer was put at the interface by hand. The potentials have no explicit long-range electrostatics. PET-MAD's energies favour large dipoles more than r²SCAN's do, so it probably exaggerates differences between layers. The slab's free faces can set its gap. The melt's height is fixed by an assumed volume for each oxide, which the added thickness mostly repeats.", "note": "This is one small glass. Its step scatters from glass to glass by 0.6 to 1.2 V, depending on the layer, so only the mean of many is a prediction. A state's shares are of its weight inside VASP's PAW spheres, and another division would give other shares.", "caution": "Some of these results are doubtful; see the notes after them.", "zero_of_the_shifts": "The blank only adds HfO₂ to HfO₂, which should shift nothing, yet its vacuum step lies 0.26 ± 0.05 V from that of the stack with no layer, for an unknown cause. So the zero of these shifts is unsure by about that much, and those from the blank were mostly more negative than the measured ones.", "threshold_shift_of_all_cells_V": {"mean": -0.383, "standard_error": 0.066, "cells": 128, "mean_from_the_stack_with_no_layer": -0.118}, "r2SCAN": {"vacuum_step_hafnia_less_silica_eV": -0.739, "slab_gap_eV": 3.945, "highest_filled_state_shares": {"O": 0.88, "Si": 0.0, "Hf": 0.04, "Eu": 0.07, "Pr": 0.01}, "lowest_empty_state_shares": {"O": 0.14, "Si": 0.0, "Hf": 0.86, "Eu": 0.0, "Pr": 0.0}, "threshold_shift_V": -0.684, "largest_force_left_eV_per_angstrom": 0.301, "dopants": {"Eu": {"effective_coordination_number": 5.22, "oxygen_bond_angstrom": 2.311, "share_of_its_oxygens_on_Si": 0.33, "share_of_its_oxygens_on_Hf": 0.59}, "Pr": {"effective_coordination_number": 6.15, "oxygen_bond_angstrom": 2.488, "share_of_its_oxygens_on_Si": 0.33, "share_of_its_oxygens_on_Hf": 0.6}}, "Si_O_Si_bridges": 43, "oxygens_on_one_Si": 9, "O_O_bonds": 0}, "structure_from_the_learned_potentials": {"cell_angstrom": [10.5, 10.5, 29.0], "elements": "O O Si O O O O O O Si Si O Si Si Si O O O Si O O O Si O O O Si Si O O Si O O O Si O Si O O Si O O O O O Si O Si O Si Si O O Si Si Si O O O O O Si O O O O Si Si O O O O Hf Hf O Hf O O Hf O Hf O O Hf Hf O Hf O Hf O O O O O O Hf O O O O O Hf O Hf O O Hf Hf O O Hf O O O O O O O O O Hf O O O O Hf O O Hf Hf Hf O O Hf O Hf Hf O O O O O Hf O O Eu Pr Eu O O O O Eu O Eu O Pr O Eu Eu O O O O", "tags": "10000100011111010100010000011110100100011101110110011100100100010010101011121212111122212122221111112211112121212221212212112212111122222222112211111111111111111111", "positions_angstrom": [[5.468, 4.417, 10.055], [2.27, 1.735, 8.28], [4.449, 5.534, 6.083], [8.019, 7.15, 5.09], [8.524, 3.012, 6.314], [9.313, 5.533, 10.642], [5.318, 6.712, 5.342], [0.569, 9.319, 8.53], [6.514, 10.289, 7.58], [2.866, 0.91, 9.555], [1.925, 8.145, 11.936], [5.489, 8.619, 9.416], [8.437, 1.77, 11.787], [0.63, 0.46, 11.818], [6.81, 8.898, 8.398], [7.24, 9.228, 15.015], [5.598, 1.404, 5.717], [8.3, 9.043, 9.036], [6.651, 0.181, 5.982], [6.735, 7.722, 7.288], [9.37, 0.597, 7.734], [1.047, 1.426, 13.032], [8.494, 4.187, 7.427], [1.124, 5.967, 8.206], [9.398, 8.479, 6.781], [2.342, 7.92, 7.059], [1.857, 1.486, 6.692], [9.868, 4.102, 10.009], [4.316, 1.103, 10.241], [9.419, 7.324, 12.711], [5.172, 1.56, 11.642], [7.057, 4.287, 8.127], [4.526, 6.478, 14.866], [2.818, 5.676, 5.989], [5.484, 4.293, 8.472], [0.206, 5.052, 12.974], [4.62, 2.615, 6.215], [8.17, 0.663, 5.545], [8.886, 5.684, 7.011], [3.899, 8.391, 9.71], [0.912, 9.382, 12.063], [7.026, 5.695, 14.26], [1.88, 10.378, 6.46], [3.102, 7.083, 9.308], [9.151, 3.015, 10.998], [1.878, 5.795, 9.778], [4.791, 5.529, 7.678], [10.135, 6.151, 11.931], [3.097, 5.094, 10.677], [1.972, 9.331, 7.694], [1.638, 6.504, 6.739], [8.554, 1.974, 13.4], [6.825, 1.593, 11.348], [5.433, 5.351, 14.088], [9.27, 1.555, 6.41], [6.573, 7.714, 5.668], [1.104, 6.876, 11.019], [0.367, 1.914, 6.133], [4.869, 4.063, 5.483], [4.427, 3.029, 11.934], [4.868, 2.918, 7.817], [9.285, 6.987, 6.129], [3.149, 9.836, 8.686], [4.996, 5.472, 12.497], [9.59, 3.572, 8.455], [6.321, 9.27, 5.196], [4.452, 4.544, 11.309], [9.541, 9.507, 8.037], [1.641, 0.815, 10.558], [3.066, 2.214, 5.895], [2.239, 7.486, 13.325], [0.346, 6.641, 5.737], [4.662, 4.509, 19.767], [10.126, 2.009, 17.721], [10.134, 0.03, 20.28], [3.134, 0.669, 22.373], [6.651, 0.55, 20.173], [8.384, 9.761, 21.894], [4.935, 9.64, 19.718], [6.632, 7.356, 23.907], [1.378, 9.757, 16.54], [8.407, 5.655, 18.248], [10.208, 5.667, 20.21], [8.329, 9.752, 19.72], [10.133, 5.917, 22.384], [3.13, 4.542, 23.858], [8.387, 3.252, 23.48], [8.034, 3.076, 18.402], [4.885, 8.504, 23.478], [2.914, 8.068, 16.523], [1.385, 7.033, 22.092], [4.882, 1.787, 22.087], [4.884, 7.035, 22.089], [3.132, 9.793, 23.841], [3.192, 8.499, 19.893], [8.619, 4.42, 19.811], [1.44, 5.879, 17.96], [6.735, 1.833, 16.234], [1.329, 3.117, 17.797], [3.017, 3.294, 19.821], [10.132, 7.355, 23.907], [3.134, 5.916, 22.384], [1.308, 0.51, 18.224], [1.339, 4.378, 19.528], [6.638, 5.444, 20.178], [10.193, 3.108, 19.682], [6.633, 5.919, 22.381], [6.603, 1.602, 18.182], [10.138, 2.102, 23.901], [5.053, 8.284, 18.114], [8.384, 8.506, 23.479], [0.047, 8.182, 15.998], [8.389, 4.511, 21.901], [1.388, 1.786, 22.082], [1.379, 9.758, 21.894], [5.231, 3.067, 18.496], [6.636, 9.798, 23.85], [4.77, 5.858, 18.291], [4.889, 9.759, 21.895], [10.138, 4.545, 23.858], [1.506, 9.783, 19.832], [3.134, 2.099, 23.907], [6.868, 6.999, 16.62], [9.559, 5.851, 15.95], [4.879, 4.509, 21.901], [4.883, 3.252, 23.482], [8.411, 0.5, 18.115], [6.634, 4.545, 23.852], [3.124, 7.175, 18.398], [6.74, 6.995, 18.607], [10.117, 6.942, 17.599], [3.014, 5.79, 20.186], [8.382, 7.036, 22.09], [10.136, 0.667, 22.374], [6.634, 2.105, 23.903], [1.384, 8.502, 23.478], [6.634, 0.67, 22.375], [3.136, 7.353, 23.91], [10.133, 9.796, 23.849], [8.385, 1.786, 22.087], [3.164, 0.492, 20.194], [4.944, 0.384, 18.13], [1.386, 3.251, 23.48], [1.384, 4.507, 21.899], [2.828, 0.665, 15.948], [8.231, 0.662, 15.248], [7.578, 4.37, 16.243], [5.287, 8.298, 15.881], [0.954, 4.386, 10.088], [10.316, 0.477, 16.134], [9.518, 0.556, 11.437], [9.454, 2.893, 16.036], [3.648, 2.173, 14.367], [1.076, 8.445, 18.386], [3.171, 1.802, 18.183], [5.154, 3.874, 14.719], [2.038, 6.07, 15.001], [2.124, 3.726, 14.675], [0.13, 3.131, 14.049], [8.515, 7.395, 14.684], [4.782, 0.8, 12.981], [6.643, 8.485, 20.032], [3.289, 8.734, 11.17], [8.708, 8.13, 18.59]]}, "structure_after_r2SCAN": {"cell_angstrom": [10.5, 10.5, 29.0], "elements": "O O Si O O O O O O Si Si O Si Si Si O O O Si O O O Si O O O Si Si O O Si O O O Si O Si O O Si O O O O O Si O Si O Si Si O O Si Si Si O O O O O Si O O O O Si Si O O O O Hf Hf O Hf O O Hf O Hf O O Hf Hf O Hf O Hf O O O O O O Hf O O O O O Hf O Hf O O Hf Hf O O Hf O O O O O O O O O Hf O O O O Hf O O Hf Hf Hf O O Hf O Hf Hf O O O O O Hf O O Eu Pr Eu O O O O Eu O Eu O Pr O Eu Eu O O O O", "tags": "10000100011111010100010000011110100100011101110110011100100100010010101011121212111122212122221111112211112121212221212212112212111122222222112211111111111111111111", "positions_angstrom": [[5.49, 4.418, 10.043], [2.27, 1.735, 8.28], [4.449, 5.534, 6.083], [8.019, 7.15, 5.09], [8.524, 3.012, 6.314], [9.278, 5.666, 10.412], [5.318, 6.712, 5.342], [0.569, 9.319, 8.53], [6.514, 10.289, 7.58], [2.906, 0.906, 9.514], [1.891, 8.247, 11.869], [5.492, 8.629, 9.408], [8.417, 1.836, 11.647], [0.613, 0.539, 11.71], [6.81, 8.898, 8.398], [7.187, 9.178, 14.698], [5.598, 1.404, 5.717], [8.301, 9.044, 9.031], [6.651, 0.181, 5.982], [6.735, 7.722, 7.288], [9.37, 0.597, 7.734], [1.02, 1.509, 12.922], [8.494, 4.187, 7.427], [1.124, 5.967, 8.206], [9.398, 8.479, 6.781], [2.342, 7.92, 7.059], [1.857, 1.486, 6.692], [9.859, 4.186, 9.967], [4.385, 1.096, 10.102], [9.233, 7.552, 12.35], [5.202, 1.557, 11.502], [7.057, 4.287, 8.127], [4.459, 6.413, 14.752], [2.818, 5.676, 5.989], [5.484, 4.293, 8.472], [0.051, 5.336, 12.837], [4.62, 2.615, 6.215], [8.17, 0.663, 5.545], [8.886, 5.684, 7.011], [3.907, 8.412, 9.7], [0.842, 9.456, 11.949], [6.98, 5.561, 14.067], [1.88, 10.378, 6.46], [3.107, 7.11, 9.295], [9.14, 3.173, 11.025], [1.879, 5.843, 9.758], [4.791, 5.529, 7.678], [10.035, 6.363, 11.704], [3.094, 5.089, 10.586], [1.972, 9.331, 7.694], [1.638, 6.504, 6.739], [8.488, 1.966, 13.251], [6.832, 1.658, 11.165], [5.362, 5.284, 13.996], [9.27, 1.555, 6.41], [6.573, 7.714, 5.668], [1.087, 6.98, 10.921], [0.367, 1.914, 6.133], [4.869, 4.063, 5.483], [4.373, 2.989, 11.804], [4.868, 2.918, 7.817], [9.285, 6.987, 6.129], [3.149, 9.836, 8.686], [4.923, 5.458, 12.419], [9.59, 3.572, 8.455], [6.321, 9.27, 5.196], [4.419, 4.526, 11.241], [9.541, 9.507, 8.037], [1.705, 0.857, 10.528], [3.066, 2.214, 5.895], [2.208, 7.643, 13.27], [0.346, 6.641, 5.737], [4.678, 4.471, 19.425], [10.166, 1.951, 17.439], [10.126, 0.027, 19.912], [3.14, 0.628, 22.002], [6.668, 0.495, 19.839], [8.389, 9.72, 21.523], [4.936, 9.58, 19.385], [6.638, 7.315, 23.536], [1.358, 9.68, 16.255], [8.366, 5.583, 17.906], [10.216, 5.654, 19.808], [8.337, 9.699, 19.37], [10.139, 5.876, 22.013], [3.135, 4.502, 23.487], [8.393, 3.211, 23.109], [8.02, 2.984, 18.179], [4.891, 8.463, 23.107], [2.856, 8.062, 16.288], [1.391, 6.992, 21.721], [4.888, 1.747, 21.716], [4.89, 6.994, 21.718], [3.137, 9.752, 23.47], [3.184, 8.48, 19.558], [8.623, 4.382, 19.472], [1.473, 5.838, 17.59], [6.714, 1.85, 15.975], [1.327, 3.075, 17.447], [3.017, 3.303, 19.462], [10.138, 7.314, 23.536], [3.14, 5.875, 22.013], [1.315, 0.451, 17.906], [1.354, 4.347, 19.158], [6.643, 5.426, 19.842], [10.222, 3.101, 19.331], [6.639, 5.878, 22.01], [6.616, 1.53, 17.899], [10.143, 2.062, 23.53], [5.018, 8.189, 17.844], [8.39, 8.466, 23.108], [0.046, 8.08, 15.738], [8.394, 4.47, 21.53], [1.394, 1.746, 21.711], [1.385, 9.718, 21.523], [5.28, 2.992, 18.259], [6.642, 9.758, 23.479], [4.767, 5.782, 17.947], [4.895, 9.719, 21.524], [10.144, 4.504, 23.487], [1.501, 9.736, 19.492], [3.14, 2.058, 23.536], [6.865, 7.015, 16.317], [9.637, 5.722, 15.687], [4.885, 4.468, 21.53], [4.889, 3.211, 23.111], [8.386, 0.407, 17.739], [6.64, 4.505, 23.481], [3.142, 7.117, 18.113], [6.738, 6.959, 18.274], [10.102, 6.848, 17.346], [3.019, 5.774, 19.841], [8.388, 6.995, 21.719], [10.141, 0.627, 22.003], [6.639, 2.064, 23.532], [1.39, 8.462, 23.108], [6.639, 0.629, 22.004], [3.142, 7.312, 23.539], [10.139, 9.756, 23.478], [8.391, 1.746, 21.716], [3.182, 0.449, 19.841], [5.006, 0.274, 17.775], [1.392, 3.21, 23.109], [1.39, 4.466, 21.528], [2.817, 0.552, 15.66], [8.231, 0.576, 15.047], [7.534, 4.242, 16.009], [5.204, 8.362, 15.576], [0.934, 4.452, 10.11], [10.354, 0.426, 15.854], [9.535, 0.681, 11.227], [9.427, 2.836, 15.834], [3.495, 2.137, 14.104], [1.01, 8.366, 18.134], [3.212, 1.748, 17.841], [5.086, 3.803, 14.6], [1.915, 6.115, 14.869], [2.043, 3.824, 14.391], [-0.006, 3.31, 13.83], [8.465, 7.328, 14.429], [4.806, 0.747, 12.799], [6.651, 8.456, 19.679], [3.273, 8.809, 11.128], [8.703, 8.06, 18.284]]}, "notes_on_the_results": {"known_limit": "Where our DFT code holds a lanthanide's 4f shell in the core, it uses pslibrary's PAW files with an added f projector. That projector was set by agreement with VASP, so a repeat in VASP isn't wholly independent. "}, "run_times": ["melt and quench of 2 cells with the learned potential PET-MAD, 64 runs (164 atoms): 2,054 to 5,279 s each on 4 vCPUs (AMD EPYC, Intel Xeon).", "r²SCAN relaxation in VASP, 128 runs (164 atoms): 1,186 to 5,922 s each on 16 vCPUs (AMD EPYC, Intel Xeon).", "HSE06 single point in VASP, 4 runs (164 atoms): 1,214 to 2,394 s each on 16 vCPUs (AMD EPYC)."]}